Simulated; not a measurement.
{"formula": "LaIrPtAl2", "space_group": "P4/nmm", "property": "optical response and colour of a metal", "method": {"name": "r²SCAN", "program": "dft", "known_error": "In our tests on 21 metals, its reflectance near 633 nm missed the measured one by 4 percentage points in the median, but by 19 to 28 in copper, TiN and AuAl₂, and in an earlier test by 38 in VN."}, "notes": ["The spectrum is that of independent particles, without local fields or spin–orbit coupling. The free electrons' damping isn't calculated, but taken as 0.1 eV. The transitions between bands are smeared by 0.1 eV, and their lifetimes, which would smooth peaks and dips, are left out.", "A reflectance is a flat surface's at normal incidence, and the colour is that of its mirror reflection in daylight. They and ε are means over polarisations. The film is free-standing and has that mean ε, and the sunlight is AM1.5G. The sphere is far smaller than the wavelength, and a value for a range is a mean over photon energy.", "r²SCAN misplaces the f levels of La, so the transitions from or to them are unreliable.", "The lowest plasmon is taken as the first energy at which ε₁ rises through zero with an ε₂ under 2, or under 5 if that zero is sharp. The strongest peak of energy loss can lie far higher. Over 8 eV ε₁ often grazes zero, so the plasmon can be many eV wide, and another zero could have counted. Its energy hasn't been tested against measurement."], "values": {"unscreened_plasma_energy_of_free_electrons_eV": 3.92, "least_unscreened_plasma_energy_over_polarisations_eV": 3.22, "polarisation_of_plasmon_and_onset": "across c", "lowest_plasmon_eV": 14.32, "interband_onset_eV": null, "reflectance_percent": {"450 nm": 51, "550 nm": 51, "633 nm": 56, "650 nm": 56}, "permittivity_at_633_nm": {"ε1": -2.2, "ε2": 20}, "interband_ε2": {"0.5 eV": 56, "0.75 eV": 41, "1 eV": 33, "1.25 eV": 22, "1.5 eV": 23, "2 eV": 19, "3 eV": 10, "5 eV": 7.1}, "plasmonic_quality_−ε1/ε2_at_633_nm": 0.11, "colour_CIELAB": {"L*": 78, "a*": 1, "b*": 2, "C*": 2}, "sunlight_absorbed_by_an_opaque_piece_percent": 43, "daylight_through_a_10_nm_film_percent": 26, "width_of_hyperbolic_range_eV": 0.0, "absorption_of_a_small_sphere_in_water_um2_per_um3": {"400 to 700 nm": 18, "700 to 1350 nm": 5.6}, "mean_interband_ε2_from_800_to_2500_nm": 33}, "structure": {"origin_choice": 2, "cell": {"a": 4.34, "c": 10.171}, "sites": [["La", "2c", 0.25, 0.25, 0.2383], ["Ir", "2a", 0.75, 0.25, 0], ["Pt", "2c", 0.25, 0.25, 0.6318], ["Al", "2b", 0.75, 0.25, 0.5], ["Al", "2c", 0.25, 0.25, 0.8817]], "relaxed_in": "r²SCAN", "starting_structure": "a guess, made by putting other elements into another crystal's structure, and relaxing or resizing it with learned potentials"}, "ground_state": {"method": "r²SCAN", "program": "dft", "energy_above_hull_meV_per_atom": 0, "magnetic_order": "none"}, "notes_on_the_results": {"notes": ["The free electrons' plasma energy is 3.92 eV (4.2 across c and 3.2 along c). The plasmon is given for light polarised across c, where the crystal conducts best. That polarisation's ε₁ first rises through zero at 1.09 eV, but with an ε₂ of 22 that is too damped to count as a plasmon. The lowest zero that is sharp, or has little loss, is the plasmon at 14.32 eV.", "For light polarised across c, the ε₂ of the transitions between bands is already over 1 at 0.3 eV, the lowest energy that is looked at, so no onset is given. A clear window, in which it stays under 1 just above the plasmon, is looked for only where the plasmon lies under 5 eV.", "At 633 nm, depending on the polarisation, it reflects 57% across c and 54% along c, a contrast of 3 points.", "The absorption of a small sphere of it in water has no strong, clear peak between 0.5 and 5 eV, but rises to 68 μm² per μm³ by 5 eV. The sphere's plasmon needs ε₁ near −3.5 and a small ε₂.", "From 2.61 eV to 3.53 eV, ε₁ is negative for one polarisation and positive for another, and that is the widest of several such stretches. But to count as hyperbolic it has to be larger in size than ε₂ in both, and no such range is 0.05 eV wide. Within that stretch it comes nearest at 2.92 eV, where ε is −3.4 + 11i across c and 3.1 + 9.3i along c."]}, "run_times": {"this_property": ["r²SCAN single point with independent-particle optics (10 atoms, 294 k-points, 100 empty bands): 15 min on 4 vCPUs (AMD EPYC)."]}}